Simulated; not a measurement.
{"formula": "Zr4AuGaN2", "space_group": "P-6m2", "property": "Mössbauer parameters", "of": {"nucleus": "197Au"}, "method": {"name": "r²SCAN", "program": "dft", "known_error": "Those of linear gold(I) were 11 to 38% too small, and those of square-planar gold(III) up to 1.9 mm/s off, most of all where the measured one is near zero."}, "notes": ["Spin–orbit coupling is left out, which can move the gradients at and beside Au. In our tests it moved some heavy elements' by next to nothing, and Bi's in Bi₂Se₃ by over half.", "The line was fitted to shifts from −1.47 to +2.45 mm/s, so one outside that range may be further off."], "values": {"sites": {"Au": {"isomer_shift_mm_per_s": null, "quadrupole_splitting_mm_per_s": -5.47, "Vzz_1e21_V_per_m2": -51.5, "asymmetry": 0, "Vzz_axis": "along c"}}}, "structure": {"cell": {"a": 3.287, "c": 13.953}, "sites": [["Zr", "2g", 0, 0, 0.3405], ["Zr", "2h", "1/3", "2/3", 0.1608], ["Au", "1a", 0, 0, 0], ["Ga", "1d", "1/3", "2/3", 0.5], ["N", "2i", "2/3", "1/3", 0.2497]], "relaxed_in": "r²SCAN", "starting_structure": "a calculated one from the Open Quantum Materials Database"}, "ground_state": {"method": "r²SCAN", "program": "dft", "energy_above_hull_meV_per_atom": 93, "magnetic_order": "none"}, "notes_on_the_results": {"notes": ["The parameters are for atoms at rest. Velocities are for the γ ray of 77.3 keV. The splitting has the sign of eQVzz, for the ground level's tabulated quadrupole moment Q of +547 mb (Stone, IAEA, INDC(NDS)-0833, 2021).", "At Au the isomer shift comes out as +5.70 mm/s.", "By Löwdin's projections in the DFT code, Au's d orbitals hold 9.56 electrons, and dxy + dx²−y² − (dxz + dyz)/2 − dz² is +0.09, with z along the axis of Vzz. These counts move charge from anions to cations, so they compare only between sites with like neighbours, and to about 0.03 electron. A positive imbalance makes Vzz more positive, but uneven p orbitals, which aren't counted, often outweigh it.", "The isomer shift is against a source in Pt, from the density at the nucleus by a straight line that is fitted to the measured shifts of 12 sites. It misses those by nearly a fifth of their range, so the shift isn't given as a value."]}, "run_times": {"this_property": ["r²SCAN single point with electric field gradients (8 atoms, 3,750 k-points): 93 s on 4 vCPUs (Intel Xeon).", "r²SCAN single point with electric field gradients on a coarser k-mesh as a check (8 atoms, 1,805 k-points): 35 s on 4 vCPUs (Intel Xeon).", "r²SCAN single point (8 atoms, 900 k-points): 17 s on 4 vCPUs (AMD EPYC).", "Together these used 9.7 vCPU-minutes."]}}